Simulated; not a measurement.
{"formula": "Ti3Ni3Ge2Si", "space_group": "P-62m", "property": "magnetic ground state among collinear orders", "method": {"name": "r²SCAN", "program": "dft", "known_error": "On metals of V to Ni other than oxides and halides in our tests, it told rightly whether a magnet has a net moment or is an antiferromagnet in 82 of 96, made strong magnets' net moments 14% too large on average, and gave moments to 13 of 22 that have no magnetic order. Its competing phases and elements may have used any of our builds. Put on one zero, their energies agreed within 0.13 meV per atom in nine of ten, but about one magnetic run in fifty ended in another state."}, "notes": ["The moments are spins alone, and a site's is that within a sphere whose radius is about 0.4 of its atom's shortest bond."], "caution": "Some of these results are doubtful; see the notes after them.", "values": {"magnetic_order": "ferromagnetic", "kind_of_order_is_decided_in_this_method": false, "net_moment_μB_per_formula_unit": 0.31, "magnetisation_T": 0.03, "site_moments_μB": {"Ti": 0.04, "Ni": 0.05}, "spin_polarisation_at_fermi_level_percent": -36, "list_of_orders": [{"order": "parallel spins", "energy_meV_per_magnetic_atom": -0.6}, {"order": "no moments", "energy_meV_per_magnetic_atom": 0}]}, "structure": {"cell": {"a": 6.174, "c": 3.658}, "sites": [["Ti", "3f", 0.4185, 0, 0], ["Ni", "3g", 0.7586, 0, 0.5], ["Ge", "2d", "1/3", "2/3", 0.5], ["Si", "1a", 0, 0, 0]], "relaxed_in": "r²SCAN", "starting_structure": "a calculated one from the Open Quantum Materials Database"}, "ground_state": {"method": "r²SCAN", "program": "dft", "energy_above_hull_meV_per_atom": 60}, "notes_on_the_results": {"notes": ["By their coarse meshes of k-points, the list's energies can be several meV off.", "The polarisation is averaged over about 0.1 eV, and is negative since it favours the minority spin.", "The magnetic order is undecided, since the lowest states are too close to rank with confidence. One of them has no moments, and the values are for another. DFT often gives a metal weak moments that the real one lacks, so this one's may not be real.", "No state is clearly lower than this one, of those found from eight collinear starts. The list's distances and energies, per Ti or Ni atom, are from rougher runs with fewer k-points, on the structure relaxed from parallel spins. With the full k-points, and relaxed only where that promised a gain, the best other state lies 0.5 meV per Ti or Ni atom higher. One rougher run, whose opposed spins are slight within the atomic spheres, ended 0.2 meV per Ti or Ni atom below parallel spins, and isn't counted among the other states."]}}